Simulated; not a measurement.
{"formula": "La3Au4Al2", "space_group": "C2/m", "property": "optical response and colour of a metal", "method": {"name": "r²SCAN", "program": "dft", "known_error": "In our tests on 21 metals, its reflectance near 633 nm missed the measured one by 4 percentage points in the median, but by 19 to 28 in copper, TiN and AuAl₂, and in an earlier test by 38 in VN."}, "notes": ["The spectrum is that of independent particles, without local fields or spin–orbit coupling. The free electrons' damping isn't calculated, but taken as 0.1 eV. The transitions between bands are smeared by 0.1 eV, and their lifetimes, which would smooth peaks and dips, are left out.", "A reflectance is a flat surface's at normal incidence, and the colour is that of its mirror reflection in daylight. They and ε are means over polarisations. The film is free-standing and has that mean ε, and the sunlight is AM1.5G. The sphere is far smaller than the wavelength, and a value for a range is a mean over photon energy.", "r²SCAN puts the filled d bands of Au too high, so any transitions from them begin too low, in a true metal by some tenths of an eV. r²SCAN misplaces the f levels of La, so the transitions from or to them are unreliable.", "The lowest plasmon is taken as the first energy at which ε₁ rises through zero with an ε₂ under 2, or under 5 if that zero is sharp. The strongest peak of energy loss can lie far higher. Over 8 eV ε₁ often grazes zero, so the plasmon can be many eV wide, and another zero could have counted. Its energy hasn't been tested against measurement."], "structure": {"cell": {"a": 11.395, "b": 4.599, "c": 8.908, "beta": 113.46}, "sites": [["La", "2a", 0, 0, 0], ["La", "4i", 0.366, 0, 0.3107], ["Au", "4i", 0.095, 0, 0.4101], ["Au", "4i", 0.2851, 0, 0.9268], ["Al", "4i", 0.3348, 0, 0.6635]], "relaxed_in": "r²SCAN", "starting_structure": "a calculated one from the Open Quantum Materials Database"}, "values": {"unscreened_plasma_energy_of_free_electrons_eV": 3.33, "least_unscreened_plasma_energy_over_polarisations_eV": 2.73, "polarisation_of_plasmon_and_onset": "in the direction in which the crystal conducts best", "lowest_plasmon_eV": 12.35, "interband_onset_eV": null, "reflectance_percent": {"450 nm": 49, "550 nm": 55, "633 nm": 59, "650 nm": 59}, "permittivity_at_633_nm": {"ε1": -6.3, "ε2": 15}, "interband_ε2": {"0.5 eV": 72, "0.75 eV": 54, "1 eV": 37, "1.25 eV": 31, "1.5 eV": 24, "2 eV": 15, "3 eV": 7.6, "5 eV": 8.3}, "plasmonic_quality_−ε1/ε2_at_633_nm": 0.41, "colour_CIELAB": {"L*": 79, "a*": 0, "b*": 6, "C*": 6}, "sunlight_absorbed_by_an_opaque_piece_percent": 39, "daylight_through_a_10_nm_film_percent": 32, "width_of_hyperbolic_range_eV": 0.0, "absorption_of_a_small_sphere_in_water_um2_per_um3": {"400 to 700 nm": 25, "700 to 1350 nm": 5.4}, "mean_interband_ε2_from_800_to_2500_nm": 42}, "ground_state": {"method": "r²SCAN", "program": "dft", "energy_above_hull_meV_per_atom": 4, "magnetic_order": "none"}, "notes_on_the_results": {"notes": ["The free electrons' plasma energy is 3.33 eV (3.9 along b, 3.2 at 13° from c and 2.7 at 36° from a). The plasmon is given for light polarised in the direction in which the crystal conducts best. That polarisation's ε₁ first rises through zero at 3.36 eV, but with an ε₂ of 7.1 that is too damped to count as a plasmon. The lowest zero that is sharp, or has little loss, is the plasmon at 12.35 eV.", "Up to 8 eV, the mean ε₂ of the transitions between bands has a local peak of 8.4 at 4.8 eV. For light polarised in the direction in which the crystal conducts best, the ε₂ of the transitions between bands is already over 1 at 0.3 eV, the lowest energy that is looked at, so no onset is given. A clear window, in which it stays under 1 just above the plasmon, is looked for only where the plasmon lies under 5 eV.", "At 633 nm, by axis, ε is −9.3 + 17i nearly perpendicular to the ab plane, −6.1 + 15i at 9° from a and −3.3 + 15i along b. Depending on the polarisation, the reflectance runs from 54 to 64%, a contrast of 10 points.", "Between 0.5 and 5 eV, a small sphere of it in water absorbs with its most prominent peak at 3.40 eV, where its cross-section for each volume is 46 μm² per μm³ and ε is −1.5 + 5.6i for the polarisation that absorbs most. By 5 eV that cross-section has risen further, to 57. The sphere's plasmon needs ε₁ near −3.5 and a small ε₂.", "From 3.29 eV to 3.58 eV, ε₁ is negative for one polarisation and positive for another, and that is the widest of several such stretches. But to count as hyperbolic it has to be larger in size than ε₂ in both, and no such range is 0.05 eV wide. Within that stretch it comes nearest at 3.49 eV, where ε is −0.88 + 5.1i at 30° from c and 1.1 + 6.3i at 54° from a."]}, "run_times": {"this_property": ["r²SCAN single point with independent-particle optics (9 atoms, 288 k-points, 155 bands, k·p interpolation between the k-points): 2.9 min on 4 vCPUs (AMD EPYC)."]}}